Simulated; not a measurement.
{"formula": "Zr2ON2", "space_group": "P1", "property": "point defect", "of": {"defect": "N vacancy", "site": ["N", "1a", 0.4851, 0.7976, 0.5154]}, "method": {"name": "HSE06 supercell at one k-point, with the atoms held where r²SCAN left them after a search in PBEsol, and corrected for its size", "program": "VASP 6.6.1, with our DFT code for the band gap and the permittivities, and pydefect 0.10.1 for the correction", "known_error": "Seven anion vacancies' levels were 0.5 eV from measured ones on average."}, "notes": ["The remaining notes are on the crystal's structure and ground state.", "The gap in r²SCAN is typically 20 to 30% too narrow, by our tests."], "caution": "Some of these results are doubtful; see the notes after them.", "structure": {"cell": {"a": 8.784, "b": 8.788, "c": 8.79, "alpha": 109.63, "beta": 109.41, "gamma": 109.35}, "sites": [["Zr", "1a", 0, 0, 0], ["Zr", "1a", 0.0012, 0.4944, 0.5106], ["Zr", "1a", 0.0302, 0.2719, 0.8198], ["Zr", "1a", 0.21, 0.2385, 0.5383], ["Zr", "1a", 0.2387, 0.0142, 0.7858], ["Zr", "1a", 0.2442, 0.5279, 0.2992], ["Zr", "1a", 0.2882, 0.8159, 0.0389], ["Zr", "1a", 0.4627, 0.7696, 0.749], ["Zr", "1a", 0.4892, 0.0564, 0.5672], ["Zr", "1a", 0.5119, 0.5708, 0.0764], ["Zr", "1a", 0.529, 0.2729, 0.3287], ["Zr", "1a", 0.7157, 0.7443, 0.5426], ["Zr", "1a", 0.7391, 0.5291, 0.7797], ["Zr", "1a", 0.7413, 0.0186, 0.2923], ["Zr", "1a", 0.7876, 0.3154, 0.0439], ["Zr", "1a", 0.9616, 0.7697, 0.2564], ["O", "1a", 0.0242, 0.7512, 0.0315], ["O", "1a", 0.2342, 0.5567, 0.0456], ["O", "1a", 0.2908, 0.3005, 0.824], ["O", "1a", 0.4725, 0.4809, 0.2714], ["O", "1a", 0.5227, 0.0641, 0.8366], ["O", "1a", 0.7342, 0.2477, 0.2363], ["O", "1a", 0.7813, 0.2852, 0.7797], ["O", "1a", 0.9894, 0.0372, 0.2551], ["N", "1a", 0.0071, 0.2542, 0.0601], ["N", "1a", 0.0186, 0.5684, 0.2999], ["N", "1a", 0.2052, 0.7559, 0.7557], ["N", "1a", 0.2159, 0.9833, 0.5178], ["N", "1a", 0.2618, 0.49, 0.5256], ["N", "1a", 0.2816, 0.0721, 0.0606], ["N", "1a", 0.4769, 0.3012, 0.5524], ["N", "1a", 0.4851, 0.7976, 0.5154], ["N", "1a", 0.5129, 0.0191, 0.324], ["N", "1a", 0.5205, 0.7866, 0.0185], ["N", "1a", 0.7003, 0.5104, 0.012], ["N", "1a", 0.72, 0.7672, 0.8053], ["N", "1a", 0.7611, 0.7989, 0.3323], ["N", "1a", 0.7878, 0.5335, 0.556], ["N", "1a", 0.974, 0.2637, 0.5613], ["N", "1a", 0.9777, 0.9957, 0.742]], "relaxed_in": "r²SCAN", "starting_structure": "a calculated one from the Materials Project"}, "values": {"host_band_gap_eV": 2.65, "stable_charges": [3, 2, 1, 0], "further_charges_may_be_stable": true, "transition_levels": [{"charges": "+3/+2", "above_valence_band_eV": 1.56, "below_conduction_band_eV": 1.09}, {"charges": "+2/+1", "above_valence_band_eV": 2.01, "below_conduction_band_eV": 0.64}, {"charges": "+1/0", "above_valence_band_eV": null, "below_conduction_band_eV": null}]}, "ground_state": {"method": "r²SCAN", "program": "our DFT code", "energy_above_hull_meV_per_atom": 0, "magnetic_order": "none"}, "notes_on_the_results": {"notes": ["Charges from +3 to +1 were calculated, in a supercell of 80 atoms whose images lie 10.1 Å apart. There, at one mean-value k-point, away from Γ, VASP relaxed seven defect structures with PBEsol, and then, with r²SCAN, the best at each charge that the defect held. A relaxation stops, often at its first step in the second functional, once it is predicted to gain under 4 meV more in the first or 8 meV in the second, and that gain is counted. One that runs out of steps may have up to 50 meV left. The size correction (after Kumagai and Oba) uses a static permittivity of 26 to 30 by axis. Of three sites it is on the one that is lowest at a charge of +3, by 0.34 and 0.93 eV in PBEsol. Its other charges were started only there, and on another site its levels may differ. Of the 16 sites that N has, only three were calculated.", "VASP then ran HSE06 on three of the defect's structures and on the perfect cell, with the atoms held. Those are the states that were stable in r²SCAN or might become so, and the hybrid hasn't tested any other charge. The valence-band top is the perfect cell's highest level, moved by r²SCAN's step from its k-point to the true top, and the gap of 2.6 eV is HSE06's by our DFT code.", "As the Fermi level rises through the gap, the defect's charge goes from +3 to +2, then +1, then 0. (+3/+2) lies 1.56 eV above the valence-band top and 1.09 eV below the conduction-band bottom. (+2/+1) lies 2.01 eV above the valence-band top and 0.64 eV below the conduction-band bottom. (+1/0) isn't settled: at a charge of 0, its electron might trap itself in so polar a crystal, and no distortion that would trap it was calculated. It isn't known whether the defect can turn negative.", "Counting from the valence-band top, the study from r²SCAN's energies, in the same gap, has (+3/+2) at 1.51 eV; (+2/+1) at 2.03 eV; (+1/0) not settled.", "At a charge of +3, its 4 nearest Zr (at first 2.15 to 2.21 Å away) move about 0.25 Å outwards. At a charge of +2, with one unpaired electron and 56% of the atoms' spin on four Zr, its 4 nearest Zr (at first 2.15 to 2.21 Å away) move about 0.15 Å outwards. At a charge of +1, its 4 nearest Zr (at first 2.15 to 2.21 Å away) move about 0.1 Å outwards.", "HSE06 often makes so wide a gap too narrow, by a few tenths of an eV or, in the widest, by over 2 eV, so levels may lie further from one edge or both than is given, and one just inside the true gap may be missed.", "Another form of this crystal is 2 meV per atom lower, so this one may be unstable to a distortion that this supercell can't hold."]}, "run_times": {"this_property": ["Our DFT code, r²SCAN single point (40 atoms, 3×3×3 k-mesh): 23 s on 16 vCPUs (Intel Xeon).", "Our DFT code, HSE06 single point with band energies (40 atoms, 3×3×3 k-mesh, bands at 2 k-points): 7.7 min on 32 vCPUs (Intel Xeon).", "Our DFT code, r²SCAN single point with band energies (40 atoms, 48 k-points, bands at 4 k-points): 19 s on 16 vCPUs (Intel Xeon).", "Our DFT code, r²SCAN DFPT Γ-point phonons, permittivity and Born charges with their ground state (40 atoms, 3×3×3 k-mesh, further k-points of its own for the field's response): 8.4 min on 16 vCPUs (Intel Xeon).", "pydefect, finite-size charge corrections, 13 runs: 2 to 4 s each on 4 vCPUs, summing to 32 s.", "Its runs, timed or not, include those on the perfect crystal, and the semilocal search for the defect's structures."]}}